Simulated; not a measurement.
{"title": "On MgCl₂(10-14), Hacnac hands one acnac to one Mg atom, and leaves with one of the surface's halogen atoms", "sort": "barrier of a ligand exchange", "process": "A model of a step in thermal atomic layer etching. Materials and reagents are varied systematically, so this pair needn't be a known or workable etch.", "equation": "Cl* + Hacnac → acnac* + HCl", "notation": "A star marks what is bound to the surface. Each gas is the one written molecule, though some would condense or form dimers, as those of Al and Ga do strongly. acnac is 4-iminopent-2-en-2-olate.", "surface": "MgCl₂(10-14). The reacting atom is one of the top Mg atoms, chosen for its low coordination. It starts with 5 Cl as neighbours, of which no Cl is terminal. Only paths that hand the ligand to that atom were searched.", "series": [{"series": "On chlorides, heavier halides and chlorinated surfaces, Hacnac hands one acnac to a metal atom, and leaves with one of the surface's halogen atoms", "what_changes": "the surface", "here": "MgCl₂(10-14)"}, {"series": "On the (10-14) face of a dichloride of the CdCl₂ type, Hacnac hands one acnac to a metal atom, and leaves with one of the surface's halogen atoms", "what_changes": "the compound", "here": "MgCl₂"}, {"series": "On MgCl₂(10-14), HL hands one L to one Mg atom, and leaves with one of the surface's halogen atoms", "what_changes": "the ligand L", "here": "acnac"}], "method": {"slab": "The slab was cut from the crystal, at r²SCAN+rVV10's lattice, as a stoichiometric and nonpolar one whose ending the learned potential PET-MAD chose. Both its sides were relaxed in r²SCAN+rVV10 before its lowest atoms were held. For this record DFT relaxed all but the 18 held atoms of the slab's 72 (Mg₂₄Cl₄₈), in a periodic cell of 13.03 by 13.03 Å at 113° (1.56 nm²) that is 27.5 Å high.", "dft": "Plane-wave PAW DFT, with a cutoff of 540 eV (around which the plane waves fade out), the Γ point alone, Gaussian smearing of 0.02 eV and a dipole correction. Each gas is one molecule in a box, at the same cutoff. Structures were converged on r²SCAN+rVV10's own forces, to 0.03 eV/Å unless a doubt says otherwise, by our optimiser, in which a learned potential only chooses the next point. Each energy is then a single point with a search for lower electronic states, magnetic ones included. The values in HSE06-D3(BJ), rev-vdW-DF2, RPBE and ωB97M-V are such single points on r²SCAN+rVV10's structures, and not those methods' own minima or saddles. RPBE has no dispersion term, so can put a state that dispersion binds, as it does a large adsorbed molecule, far too high.", "search": "Paths were searched with the potential PET-MAD (PET-MAD-S 1.6, learned from r²SCAN without spin), with D3(BJ) added. From 32 choices of reacting atoms it relaxed 261 poses with the bonds half made, tried to climb from 51 of them to saddles, and drove the bonds from 20 other starts, and found 23 paths, repeats included. The choices were of these sorts: H goes to a bridging Cl of the same Mg atom; H goes to a bridging Cl that isn't bonded to that Mg atom. One of the lowest paths was then tried in DFT. Each saddle has a negative curvature in DFT, and was followed down on both sides. A lower path, or another reaction altogether, may exist. Any barrier between the gas and the path's start wasn't searched for in DFT. Where a path's products lie above its saddle, it was ranked mostly by their energy in the potential. The potential also searched for deeper bound states, from about 30 starts in which the ligand had already passed. In r²SCAN+rVV10, none had a rise to the products over 0.1 eV above the path's largest.", "zero_point_terms": "They are harmonic, from the vibrations of 16 atoms at and around the reacting bonds, with all the others held. None is given for a value whose free molecule isn't wholly among those atoms.", "warnings": "The optimiser's points go through the program's interface for dynamics, which can warn of a trajectory's energy whenever the search jumps to an unrelated structure. A real change of electronic state at a given structure shows against its single point, and is then listed as a doubt."}, "known_errors": ["This sort missed our check against the temperatures at which chlorosilanes begin to exchange Cl for F on fluoride powders, which tests only an order. Over 14 cases, the path's highest point over the free reagent in r²SCAN+rVV10 put 16 of 22 like pairs (73%) in the measured order, where the mark was 75% and chance gives 50%. No other reagent or sort of surface was tested. Si(CH₃)₄, which doesn't react, lay above SiCl₄ on 5 of the 5 fluorides that have both values, where the mark was 5 of 6. No single step's measured barrier was found.", "A search with twice the effort and another seed led DFT to a highest saddle or a product over 0.1 eV lower in 8 of 28 repeated cases (by up to 1.19 eV), and to another sort of outcome in 3. On bare oxides alone, it found a lower one in 4 of 7. A finer k-mesh changed 14 cases' energies by 0.003 eV on average (0.4% of their mean size), and by at most 0.01.", "Molecules and crystals passed our check of the changes between like cases, against measured or tabulated enthalpies, which include the vibrations that these energies lack. r²SCAN+rVV10's mean errors, with their shares of the enthalpies' mean size, were 0.17 eV (5%) for 19 sublimations of halides, 0.10 eV (9%) for 13 gaseous dimers and adducts, 0.31 eV (33%) for 9 gas reactions that each exchange two to four F for Cl (half of it from InF₃ alone) and 0.33 eV (35%) for 4 reactions that form gaseous acetylacetonates. In the first two groups its values mostly lie above the enthalpies. On r²SCAN+rVV10's structures the four shares were 4, 8, 50 and 52% in HSE06-D3(BJ); 11, 10, 39 and 46% in rev-vdW-DF2; 43, 42, 41 and 53% in RPBE; 4, 5, 35 and 24% in ωB97M-V.", "Energies are electronic ones, extrapolated to no smearing, with no zero-point, thermal or entropy terms and no spin–orbit coupling. They hold for this slab and coverage, and the slab's size wasn't varied for this case."], "doubts": ["Some of these results are doubtful; see the notes after them."], "reacting_bonds": {"site_and_mechanism": "H goes to a bridging Cl of the same Mg atom", "bonds_to_form": ["O74–Mg24", "H73–Cl61"], "bonds_to_break": ["H73–N80"], "bonds_free_to_break_or_stay": ["Cl61–Mg15", "Cl61–Mg24"]}, "outcome": "One saddle was found on the path. The step's largest rise is from the path's start to the products apart.", "values": [{"quantity": "barrier", "definition": "The energy of the saddle less that of the path's start.", "eV": {"r²SCAN+rVV10": 1.73, "HSE06-D3(BJ)": 1.75, "rev-vdW-DF2": 1.67, "RPBE": 1.75, "ωB97M-V": 1.78}, "agreement": "The slab's 4 methods with dispersion span 0.11 eV, or 6% of r²SCAN+rVV10's value.", "zero_point_term_to_add_eV": {"r²SCAN+rVV10": -0.13}}, {"quantity": "saddle's energy from the gas", "definition": "The energy of the saddle less that of the reactants apart. It's negative where the saddle lies below the gas's level.", "eV": {"r²SCAN+rVV10": 0.18, "HSE06-D3(BJ)": 0.24, "rev-vdW-DF2": 0.29, "RPBE": 1.25, "ωB97M-V": 0.16}, "agreement": "The slab's 4 methods with dispersion agree on the sign, and span 0.13 eV, or 72% of r²SCAN+rVV10's value. RPBE, without dispersion, has the same sign as r²SCAN+rVV10."}, {"quantity": "reverse barrier", "definition": "The energy of the saddle less that of the path's end.", "eV": {"r²SCAN+rVV10": 0.12, "HSE06-D3(BJ)": 0.11, "rev-vdW-DF2": 0.12, "RPBE": 0.02, "ωB97M-V": 0.11}, "agreement": "The slab's 4 methods with dispersion span 0.01 eV, or 8% of r²SCAN+rVV10's value.", "zero_point_term_to_add_eV": {"r²SCAN+rVV10": -0.02}}, {"quantity": "largest rise", "definition": "Each method's own largest rise from one state to a later one, between the reactants and the products, among the states that it calculated. In r²SCAN+rVV10 it's from the path's start to the products apart.", "eV": {"r²SCAN+rVV10": 2.1, "HSE06-D3(BJ)": 2.06, "rev-vdW-DF2": 1.96, "RPBE": 1.75, "ωB97M-V": 2.13}, "agreement": "The slab's 4 methods with dispersion span 0.17 eV, or 8% of r²SCAN+rVV10's value.", "zero_point_term_to_add_eV": {"r²SCAN+rVV10": -0.16}}, {"quantity": "adsorption energy", "definition": "The energy of the path's start less that of the reactants apart. It's negative where the gas binds, before it reacts. Only places near the reacting sites were searched.", "eV": {"r²SCAN+rVV10": -1.55, "HSE06-D3(BJ)": -1.51, "rev-vdW-DF2": -1.38, "RPBE": -0.5, "ωB97M-V": -1.62}, "agreement": "The slab's 4 methods with dispersion agree on the sign, and span 0.24 eV, or 15% of r²SCAN+rVV10's value. RPBE, without dispersion, has the same sign as r²SCAN+rVV10."}, {"quantity": "reaction energy", "definition": "The energy of the products apart less that of the reactants apart. It's negative where the step releases energy. The surface after was relaxed from this path's end, and may not be in its lowest form.", "eV": {"r²SCAN+rVV10": 0.55, "HSE06-D3(BJ)": 0.55, "rev-vdW-DF2": 0.58, "RPBE": 1.07, "ωB97M-V": 0.51}, "agreement": "The slab's 4 methods with dispersion agree on the sign, and span 0.07 eV, or 13% of r²SCAN+rVV10's value. RPBE, without dispersion, has the same sign as r²SCAN+rVV10."}, {"quantity": "reaction energy before anything leaves", "definition": "The energy of the path's end less that of the reactants apart.", "eV": {"r²SCAN+rVV10": 0.06, "HSE06-D3(BJ)": 0.12, "rev-vdW-DF2": 0.18, "RPBE": 1.23, "ωB97M-V": 0.05}, "agreement": "The slab's 4 methods with dispersion agree on the sign, and span 0.13 eV. RPBE, without dispersion, has the same sign as r²SCAN+rVV10."}, {"quantity": "desorption energy of what leaves", "definition": "The energy of the products apart less that of the path's end. It includes the surface's relaxation afterwards, and no barrier to it was searched for.", "eV": {"r²SCAN+rVV10": 0.49, "HSE06-D3(BJ)": 0.43, "rev-vdW-DF2": 0.4, "RPBE": -0.16, "ωB97M-V": 0.46}, "agreement": "The slab's 4 methods with dispersion agree on the sign, and span 0.09 eV, or 18% of r²SCAN+rVV10's value. RPBE, without dispersion, has the opposite sign to r²SCAN+rVV10.", "zero_point_term_to_add_eV": {"r²SCAN+rVV10": -0.05}}, {"quantity": "reaction energy once the surface has settled", "definition": "The same equation's energy, with the surface after in the lowest form that a separate search found for the ligand on that atom. It was relaxed by DFT, at a cutoff of 570 eV throughout, and no path to it was calculated. This record's doubts don't cover that form.", "eV": {"r²SCAN+rVV10": 0.09, "rev-vdW-DF2": 0.1, "RPBE": 0.56, "HSE06-D3(BJ)": 0.11, "ωB97M-V": -0.02}, "agreement": "The slab's 4 methods with dispersion lie on both sides of zero, and span 0.13 eV. RPBE, without dispersion, has the same sign as r²SCAN+rVV10."}], "rate_constants": {"about": "log₁₀ of rates in s⁻¹ over one saddle at one site, by harmonic transition-state theory. Each takes its method's energies, and r²SCAN+rVV10's quantum vibrations of the atoms that the zero-point terms cover, with those under 50 cm⁻¹ raised to that. The spread is that of the methods with dispersion. It isn't the whole error, since tunnelling, other paths, anharmonic motion and the other atoms' entropy are left out. None is given where a barrier is too low for the theory, or from a molecule that the method binds by under 3kT. They haven't been checked against measurements, and aren't rates of growth or etching.", "tables": [{"of": "From the path's start over the saddle. The molecule can desorb instead, so this doesn't rank gases by how readily they react. The products lie above this saddle, so the whole step can be far slower.", "rates": [{"celsius": 150, "log10_per_second": {"r²SCAN+rVV10": -5.9, "HSE06-D3(BJ)": -6.1, "rev-vdW-DF2": -5.2, "RPBE": -6.1, "ωB97M-V": -6.4}, "spread_in_decades": 1.2}, {"celsius": 250, "log10_per_second": {"r²SCAN+rVV10": -2.2, "HSE06-D3(BJ)": -2.4, "rev-vdW-DF2": -1.6, "RPBE": -2.3, "ωB97M-V": -2.6}, "spread_in_decades": 1.0}, {"celsius": 350, "log10_per_second": {"r²SCAN+rVV10": 0.3, "HSE06-D3(BJ)": 0.2, "rev-vdW-DF2": 0.9, "RPBE": 0.2, "ωB97M-V": 0.0}, "spread_in_decades": 0.9}]}, {"of": "Backwards from the path's end over the saddle. The molecule can desorb instead, so this doesn't rank gases by how readily they react.", "rates": [{"celsius": 150, "log10_per_second": {"r²SCAN+rVV10": 12.0, "HSE06-D3(BJ)": 12.0, "rev-vdW-DF2": 12.0, "RPBE": null, "ωB97M-V": 12.0}, "spread_in_decades": 0.0}]}]}, "states": {"about": "All of these are r²SCAN+rVV10's, unless a key names another method. An atom's number is its place in the cell, and a bonded neighbour is any atom within about 1.3 times the sum of the covalent radii, which at a saddle can be a mere contact. Energies count from the surface before the step, with any arriving gas far away. An imaginary wavenumber is from DFT's curvature along a direction that the optimiser's model gave, so its size is a lower limit. Stiff vibrations are the harmonic ones above 1300 cm⁻¹, of the atoms around the reacting bonds alone. A slab's gap and edges are those of the whole thin slab at its k-points, surface states and underside included, so they aren't the material's own. Where a molecule has no bound empty level, its LUMO is a state of its box. The dipole is the whole cell's, and is positive where its positive end is on top.", "in_order": [{"state": "the surface before the step", "is": "a minimum", "lengths_Å": {"Cl61–Mg15": 2.39, "Cl61–Mg24": 2.39}, "bonded_neighbours_Å": {"Mg15": "Cl62 2.39, Cl61 2.39, Cl49 2.44, Cl59 2.56, Cl60 2.56", "Mg24": "Cl66 2.39, Cl61 2.39, Cl48 2.44, Cl58 2.56, Cl59 2.56", "Cl61": "Mg24 2.39, Mg15 2.39"}, "bader_charges_e": {"Mg15": 1.74, "Mg24": 1.74, "Cl61": -0.86}, "gap_eV": {"r²SCAN+rVV10": 6.11, "HSE06-D3(BJ)": 6.69}, "band_edges_from_the_vacuum_eV": {"r²SCAN+rVV10": {"highest_filled": -7.84, "lowest_empty": -1.73}, "HSE06-D3(BJ)": {"highest_filled": -8.43, "lowest_empty": -1.74}}, "dipole_e_Å": 0.01}, {"state": "the arriving gas", "is": "a molecule of C₅H₉NO", "lengths_Å": {"H73–N80": 1.02}, "stiff_vibrations_per_cm": [1363, 1412, 1581, 1624, 3352, 3684], "bonded_neighbours_Å": {"H73": "N80 1.02", "O74": "C75 1.24", "N80": "H88 1.00, H73 1.02, C78 1.34"}, "bader_charges_e": {"H73": 0.51, "O74": -1.21, "N80": -1.27}, "homo_lumo_gap_eV": {"r²SCAN+rVV10": 3.9, "HSE06-D3(BJ)": 4.72}}, {"state": "the path's start", "is": "a minimum", "energy_eV": -1.55, "lengths_Å": {"O74–Mg24": 2.03, "H73–Cl61": 3.46, "H73–N80": 1.01, "Cl61–Mg15": 2.41, "Cl61–Mg24": 2.43}, "stiff_vibrations_per_cm": [1323, 1415, 1566, 1617, 3407, 3553], "bonded_neighbours_Å": {"Mg15": "Cl61 2.41, Cl62 2.45, Cl49 2.49, Cl59 2.51, Cl60 2.59, N80 2.44", "Mg24": "O74 2.03, Cl66 2.43, Cl61 2.43, Cl58 2.60, Cl48 2.63, Cl59 2.66", "Cl61": "Mg15 2.41, Mg24 2.43", "H73": "N80 1.01", "O74": "C75 1.26, Mg24 2.03", "N80": "H73 1.01, H88 1.02, C78 1.37, Mg15 2.44"}, "bader_charges_e": {"Mg15": 1.74, "Mg24": 1.75, "Cl61": -0.85, "H73": 0.43, "O74": -1.31, "N80": -1.29, "sum over the atoms from the gas": 0.0}, "gap_eV": {"r²SCAN+rVV10": 3.7, "HSE06-D3(BJ)": 4.54}, "dipole_e_Å": 0.93, "other_bonds_since_the_reactants": "Mg15–N80 formed"}, {"state": "the saddle", "is": "a saddle", "energy_eV": 0.18, "lengths_Å": {"O74–Mg24": 1.94, "H73–Cl61": 1.3, "H73–N80": 2.1, "Cl61–Mg15": 3.15, "Cl61–Mg24": 2.74}, "angles_deg": {"Cl61–Mg24–O74": 86, "N80–H73–Cl61": 138, "Mg15–Cl61–H73": 61, "Mg24–Cl61–H73": 86}, "imaginary_wavenumber_per_cm": 308, "stiff_vibrations_per_cm": [1410, 1506, 1539, 2664, 3401], "bonded_neighbours_Å": {"Mg15": "N80 2.05, Cl62 2.41, Cl60 2.43, Cl49 2.57, Cl59 2.61", "Mg24": "O74 1.94, Cl66 2.43, Cl58 2.48, Cl59 2.59, Cl48 2.62, Cl61 2.74", "Cl61": "H73 1.30, Mg24 2.74", "H73": "Cl61 1.30", "O74": "C75 1.29, Mg24 1.94", "N80": "H88 1.02, C78 1.32, Mg15 2.05"}, "bader_charges_e": {"Mg15": 1.74, "Mg24": 1.75, "Cl61": -0.39, "H73": 0.35, "O74": -1.35, "N80": -1.42}, "gap_eV": {"r²SCAN+rVV10": 3.59, "HSE06-D3(BJ)": 4.38}, "dipole_e_Å": 0.44}, {"state": "the path's end", "is": "a minimum", "energy_eV": 0.06, "lengths_Å": {"O74–Mg24": 1.96, "H73–Cl61": 1.35, "H73–N80": 2.69, "Cl61–Mg15": 3.0, "Cl61–Mg24": 2.73}, "stiff_vibrations_per_cm": [1442, 1471, 1542, 2090, 3408], "bonded_neighbours_Å": {"Mg15": "N80 2.07, Cl62 2.41, Cl60 2.46, Cl49 2.59, Cl59 2.59, Cl61 3.00", "Mg24": "O74 1.96, Cl66 2.44, Cl58 2.49, Cl59 2.56, Cl48 2.58, Cl61 2.73", "Cl61": "H73 1.35, Mg24 2.73, Mg15 3.00", "H73": "Cl61 1.35", "O74": "C75 1.28, Mg24 1.96", "N80": "H88 1.02, C78 1.31, Mg15 2.07"}, "bader_charges_e": {"Mg15": 1.74, "Mg24": 1.75, "Cl61": -0.46, "H73": 0.35, "O74": -1.34, "N80": -1.4}, "gap_eV": {"r²SCAN+rVV10": 3.77, "HSE06-D3(BJ)": 4.6}, "dipole_e_Å": 0.48, "other_bonds_since_the_reactants": "Mg15–N80 formed"}, {"state": "the surface after the step", "is": "a minimum", "lengths_Å": {"O74–Mg24": 1.92}, "stiff_vibrations_per_cm": [1397, 1501, 1544, 3419], "bonded_neighbours_Å": {"Mg15": "N80 2.01, Cl62 2.39, Cl60 2.48, Cl49 2.48, Cl59 2.77", "Mg24": "O74 1.92, Cl58 2.43, Cl66 2.44, Cl59 2.53, Cl48 2.60", "O74": "C75 1.29, Mg24 1.92", "N80": "H88 1.02, C78 1.32, Mg15 2.01"}, "bader_charges_e": {"Mg15": 1.74, "Mg24": 1.75, "O74": -1.35, "N80": -1.46}, "gap_eV": {"r²SCAN+rVV10": 3.62, "HSE06-D3(BJ)": 4.42}, "band_edges_from_the_vacuum_eV": {"r²SCAN+rVV10": {"highest_filled": -5.68, "lowest_empty": -2.06}, "HSE06-D3(BJ)": {"highest_filled": -6.13, "lowest_empty": -1.71}}, "dipole_e_Å": 0.23, "other_bonds_since_the_reactants": "Mg15–N80 formed"}, {"state": "the leaving gas", "is": "a molecule of HCl", "lengths_Å": {"H73–Cl61": 1.28}, "stiff_vibrations_per_cm": [2971], "bonded_neighbours_Å": {"Cl61": "H73 1.28", "H73": "Cl61 1.28"}, "bader_charges_e": {"Cl61": -0.29, "H73": 0.29}, "homo_lumo_gap_eV": {"r²SCAN+rVV10": 7.77, "HSE06-D3(BJ)": 8.29}}]}, "structures": {"about": "Positions in Å of the reacting groups and the atoms that hold them, with the vacuum along +z. The minima and saddles are r²SCAN+rVV10's. The slab is periodic in its plane, so two bonded atoms may be printed a cell apart.", "the path's start": "Mg15 7.77 11.84 13.99; Mg24 4.79 13.83 14.24; Cl48 4.86 13.98 11.62; Cl49 7.93 11.93 11.50; Cl58 4.17 16.34 14.00; Cl59 7.39 14.32 13.89; Cl60 10.33 12.24 13.99; Cl61 5.39 11.48 14.09; Cl62 8.49 9.55 14.50; Cl66 2.39 13.56 14.50; H73 7.78 11.14 16.58; O74 5.45 13.97 16.16; C75 6.20 14.73 16.82; C76 5.80 16.15 17.05; C77 7.47 14.31 17.33; C78 8.05 13.08 17.12; C79 9.43 12.79 17.61; N80 7.46 12.09 16.39; H81 6.18 16.74 16.21; H82 4.72 16.25 17.06; H83 6.24 16.56 17.96; H84 8.04 15.04 17.88; H85 9.77 13.54 18.31; H86 9.48 11.80 18.07; H87 10.11 12.79 16.75; H88 6.46 12.19 16.25", "the saddle": "Mg15 8.13 11.87 14.26; Mg24 4.70 14.02 14.28; Cl48 4.84 14.00 11.67; Cl49 7.96 11.95 11.70; Cl58 4.10 16.42 14.04; Cl59 7.25 14.31 13.99; Cl60 10.53 12.24 14.04; Cl61 5.05 11.33 13.93; Cl62 8.53 9.49 14.26; Cl66 2.31 13.56 14.28; H73 5.57 11.33 15.12; O74 5.02 13.68 16.16; C75 4.70 13.00 17.20; C76 3.44 13.41 17.91; C77 5.45 11.93 17.68; C78 6.63 11.43 17.06; C79 7.13 10.08 17.46; N80 7.26 12.08 16.10; H81 3.55 14.45 18.23; H82 2.61 13.38 17.20; H83 3.22 12.78 18.77; H84 5.07 11.39 18.53; H85 6.84 9.84 18.48; H86 6.70 9.31 16.81; H87 8.21 10.02 17.35; H88 6.82 13.00 16.03", "the path's end": "Mg15 8.07 11.86 14.27; Mg24 4.72 13.99 14.22; Cl48 4.86 13.98 11.64; Cl49 7.94 11.95 11.69; Cl58 4.11 16.39 14.03; Cl59 7.25 14.30 14.00; Cl60 10.50 12.23 14.04; Cl61 5.14 11.30 14.00; Cl62 8.51 9.48 14.19; Cl66 2.33 13.52 14.16; H73 4.96 11.20 15.34; O74 4.96 13.64 16.13; C75 4.54 12.76 16.97; C76 3.21 13.01 17.62; C77 5.24 11.58 17.26; C78 6.59 11.28 16.87; C79 7.09 9.91 17.22; N80 7.35 12.09 16.19; H81 3.24 14.00 18.08; H82 2.44 13.04 16.85; H83 2.96 12.26 18.37; H84 4.76 10.89 17.94; H85 6.85 9.68 18.26; H86 6.59 9.16 16.60; H87 8.16 9.83 17.06; H88 6.87 12.99 16.13"}, "notes_on_the_results": {"doubts": ["This path leaves the surface 0.46 eV above its lowest form, so its reaction energy, and any rise to its products, overstate what the exchange has to cost."]}, "run_times": ["search for a molecule's low forms with the learned potential OrbMol-v2, 2 runs (2 to 16 atoms): 9 to 68 s each on 8 vCPUs (AMD EPYC, Intel Xeon).", "search for the step's paths with the learned potential PET-MAD and D3(BJ) (88 atoms): 4,085 s on 16 vCPUs (AMD EPYC).", "r²SCAN+rVV10 relaxation, with the learned potential PET-MAD choosing the steps, 11 runs (72 to 88 atoms): 43 to 158 s each on 16 vCPUs (AMD EPYC, Intel Xeon).", "r²SCAN+rVV10 single point, with a search for lower electronic states, 14 runs (72 to 88 atoms): 41 to 135 s each on 16 vCPUs (AMD EPYC, AMD EPYC 9755, Intel Xeon).", "r²SCAN+rVV10 relaxation of a molecule in the DFT code, with the learned potential PET-MAD choosing the steps, 3 runs (2 to 16 atoms): 15 to 58 s each on 8 vCPUs (AMD EPYC, Intel Xeon).", "r²SCAN+rVV10 single point of a molecule in the DFT code, with a search for lower electronic states, 5 runs (2 to 16 atoms): 13 to 67 s each on 8 vCPUs (AMD EPYC, AMD EPYC 9755).", "r²SCAN+rVV10 search for saddles and their ends in the DFT code, with the learned potential PET-MAD choosing the steps (88 atoms): 1,317 s on 16 vCPUs (Intel Xeon).", "rev-vdW-DF2 single point of a molecule in the DFT code, with a search for lower electronic states, 4 runs (2 to 16 atoms): 12 to 46 s each on 8 vCPUs (AMD EPYC).", "RPBE single point of a molecule in the DFT code, with a search for lower electronic states, 4 runs (2 to 16 atoms): 9 to 22 s each on 8 vCPUs (AMD EPYC, Intel Xeon).", "HSE06-D3(BJ) single point of a molecule in the DFT code, with a search for lower electronic states, 3 runs (2 to 16 atoms): 10 to 154 s each on 8 vCPUs (AMD EPYC, Intel Xeon).", "ωB97M-V single point of a molecule in the DFT code, with a search for lower electronic states, 3 runs (2 to 16 atoms): 28 to 369 s each on 8 vCPUs (AMD EPYC, Intel Xeon).", "rev-vdW-DF2 single point, with a search for lower electronic states, 3 runs (72 to 86 atoms): 34 to 62 s each on 16 vCPUs (AMD EPYC).", "RPBE single point, with a search for lower electronic states, 3 runs (72 to 86 atoms): 21 to 42 s each on 16 vCPUs (AMD EPYC).", "HSE06-D3(BJ) single point, with a search for lower electronic states, 2 runs (72 atoms): 11 to 16 s each on one H200.", "ωB97M-V single point, with a search for lower electronic states, 2 runs (72 atoms): 27 to 29 s each on one H200.", "rev-vdW-DF2 single points on 4 structures in the DFT code, with a search for lower electronic states (88 atoms): 440 s on 16 vCPUs (Intel Xeon).", "RPBE single points on 4 structures in the DFT code, with a search for lower electronic states (88 atoms): 163 s on 16 vCPUs (Intel Xeon).", "HSE06-D3(BJ) single points on 4 structures in the DFT code, with a search for lower electronic states (88 atoms): 56 s on one H100.", "ωB97M-V single points on 4 structures in the DFT code, with a search for lower electronic states (88 atoms): 149 s on one H100.", "r²SCAN+rVV10 force constants by finite differences in the DFT code, 5 runs (72 to 88 atoms): 1,016 to 1,404 s each on 16 vCPUs (AMD EPYC, Intel Xeon).", "r²SCAN+rVV10 force constants by finite differences in the DFT code, 2 runs (2 to 16 atoms): 23 to 285 s each on 8 vCPUs (AMD EPYC).", "search for bound states with the learned potential PET-MAD and D3(BJ) (88 atoms): 262 s on 16 vCPUs (AMD EPYC).", "search for low forms with the learned potential PET-MAD and D3(BJ) (86 atoms): 809 s on 16 vCPUs (Intel Xeon).", "HSE06-D3(BJ) single point, with a search for lower electronic states (86 atoms): 20 s on one H100.", "ωB97M-V single point, with a search for lower electronic states (86 atoms): 35 s on one H100.", "r²SCAN+rVV10 relaxation of a molecule in the DFT code, with the learned potential OrbMol-v2 choosing the steps, 2 runs (2 to 16 atoms): 13 to 30 s each on 16 vCPUs (AMD EPYC).", "HSE06-D3(BJ) single point of a molecule in the DFT code, with a search for lower electronic states (16 atoms): 19 s on one H200.", "ωB97M-V single point of a molecule in the DFT code, with a search for lower electronic states (16 atoms): 20 s on one H200."]}